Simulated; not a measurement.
{"material": "Si₀.₇₁₈₇₅Ge₀.₂₅Sn₀.₀₃₁₂₅/Si₀.₉₃₇₅Sn₀.₀₆₂₅ on Si(110)", "family": "junctions of silicon, germanium and tin", "design": {"substrate": "Si", "face": "110", "first": "Si0.71875Ge0.25Sn0.03125", "second": "Si0.9375Sn0.0625"}, "junction": "Si₀.₇₁₈₇₅Ge₀.₂₅Sn₀.₀₃₁₂₅/Si₀.₉₃₇₅Sn₀.₀₆₂₅ on Si(110)", "substrate": "Si", "face": "110", "method": "VASP. Each layer is strained to the substrate's lattice and relaxed in r²SCAN+rVV10. Its band edges are HSE06's, plus the shift that spin–orbit coupling gives the valence edge in r²SCAN. A superlattice of the two, relaxed in r²SCAN, lines them up. An alloy's conduction edge is the centre of its lowest unfolded valley. Its valence edge comes from the centre of its cell's three top levels, split again by the standard three-band formula, with its parents' calculated splitting under this strain and the cell's own strength of spin–orbit coupling.", "check_against_measurements": {"summary": "Against 19 measured junctions on (001), the barrier for holes missed by 0.10 eV on average, which passed narrowly. Most were measured by only one laboratory each, 17 have pure silicon as one side, and only three differ in tin, by up to 10%. The four barriers for electrons all join silicon to alloys with at most 35% germanium, so those in germanium-rich or tin alloys are unchecked, as are junctions of germanium with its tin alloys, the (110) face and the gaps.", "properties": {"barrier for holes": {"bar": "met", "least_change_taken_as_resolved": "0.2 eV"}, "barrier for electrons": {"bar": "missed, with only four measured junctions against the six needed, though those were 0.05 eV off on average", "least_change_taken_as_resolved": "0.2 eV"}}}, "limits": "The atoms are at rest and the interfaces abrupt. Each layer is taken as coherent and uniform, whether or not it could be grown so. This method's gaps are mostly too small, by up to about 0.3 eV in cubic III–V compounds, 0.5 in cubic II–VI ones and 0.9 in ZnO, so it can close a narrow gap that is really open. Against the centre of the top levels in cells of 256 atoms, in r²SCAN without spin–orbit coupling, an alloy's valence edge was mostly within 0.04 eV, but up to 0.12 too low in alloys of very unlike anions, whose highest, partly localised level lay up to 0.18 above it. The small cell also mixes the valleys, so the conduction edge can lie 0.3 eV above the cell's lowest level, and is then uncertain by about 0.1.", "definition": "A barrier is the step in energy that a carrier meets in passing from the first layer into the second, as the mean of the superlattice's two interfaces. For electrons it is the second layer's conduction edge less the first's, and for holes the first layer's valence edge less the second's.", "barriers_eV": {"HSE06": {"electrons": -0.076, "holes": 0.115}, "HSE06 with spin–orbit coupling": {"electrons": -0.076, "holes": 0.12}}, "alignment_as_calculated": "of type II, with electrons in the second layer and holes in the first, whose edges lie 0.66 eV apart, though its smaller barrier is near enough to zero for the method's error to change the type", "first_layer": {"material": "Si0.71875Ge0.25Sn0.03125", "cell": "one special quasirandom structure of 32 atoms", "unstrained_a_by_Vegards_law_A": 5.521, "mean_strain_in_plane_percent": -1.61, "strain_along_growth_axis_percent": 0.64, "mean_tensile_stress_in_plane_GPa": -3.2, "mean_bond_lengths_A": {"Ge–Ge": 2.431, "Ge–Sn": 2.535, "Si–Ge": 2.376, "Si–Si": 2.343, "Si–Sn": 2.512}, "band_gap_eV": {"HSE06": 0.768, "HSE06 with spin–orbit coupling": 0.734}, "HSE06_valleys_above_conduction_edge_eV": {"Δ": [0.19, 0.19, 0.0], "X": [0.28, 0.29, 0.02], "L": [1.09, 1.1, 0.81, 0.79], "Γ": [2.03]}, "splitting_of_top_two_valence_bands_from_its_parents_under_this_strain_eV": 0.082, "small_cells_own_highest_level_above_the_valence_edge_eV": 0.005, "structure_before_relaxing": {"cell_A": [[7.682, 0.0, 0.0], [0.0, 10.864, 0.0], [0.0, 0.0, 7.884]], "symbols": ["Si", "Si", "Ge", "Ge", "Si", "Si", "Ge", "Si", "Si", "Ge", "Sn", "Si", "Ge", "Si", "Si", "Si", "Si", "Si", "Si", "Si", "Ge", "Si", "Si", "Si", "Si", "Si", "Si", "Si", "Ge", "Ge", "Si", "Si"], "positions_A": [[0.0, 0.0, 0.986], [0.0, 1.358, 2.957], [1.92, 2.716, 2.957], [1.92, 4.074, 0.986], [0.0, 0.0, 4.928], [0.0, 1.358, 6.899], [1.92, 2.716, 6.899], [1.92, 4.074, 4.928], [0.0, 5.432, 0.986], [0.0, 6.79, 2.957], [1.92, 8.148, 2.957], [1.92, 9.506, 0.986], [0.0, 5.432, 4.928], [0.0, 6.79, 6.899], [1.92, 8.148, 6.899], [1.92, 9.506, 4.928], [3.841, 0.0, 0.986], [3.841, 1.358, 2.957], [5.762, 2.716, 2.957], [5.762, 4.074, 0.986], [3.841, 0.0, 4.928], [3.841, 1.358, 6.899], [5.762, 2.716, 6.899], [5.762, 4.074, 4.928], [3.841, 5.432, 0.986], [3.841, 6.79, 2.957], [5.762, 8.148, 2.957], [5.762, 9.506, 0.986], [3.841, 5.432, 4.928], [3.841, 6.79, 6.899], [5.762, 8.148, 6.899], [5.762, 9.506, 4.928]]}, "structure_after_relaxing": {"cell_A": [[7.682, 0.0, 0.0], [0.0, 10.864, 0.0], [0.0, 0.0, 7.858]], "symbols": ["Si", "Si", "Ge", "Ge", "Si", "Si", "Ge", "Si", "Si", "Ge", "Sn", "Si", "Ge", "Si", "Si", "Si", "Si", "Si", "Si", "Si", "Ge", "Si", "Si", "Si", "Si", "Si", "Si", "Si", "Ge", "Ge", "Si", "Si"], "positions_A": [[-0.03, 0.033, 0.966], [-0.028, 1.319, 2.947], [1.912, 2.693, 2.962], [1.919, 4.102, 0.982], [-0.033, 0.024, 4.928], [-0.051, 1.348, 6.875], [1.92, 2.691, 6.861], [1.923, 4.054, 4.912], [-0.048, 5.423, 0.941], [-0.116, 6.705, 2.923], [1.94, 8.189, 2.934], [1.917, 9.621, 0.863], [-0.022, 5.402, 4.959], [-0.011, 6.811, 6.903], [1.892, 8.185, 6.888], [1.894, 9.586, 5.028], [3.868, 0.031, 0.961], [3.868, 1.341, 2.924], [5.769, 2.71, 2.936], [5.767, 4.033, 0.962], [3.872, 0.025, 4.934], [3.889, 1.366, 6.9], [5.761, 2.719, 6.882], [5.763, 3.989, 4.925], [3.894, 5.422, 0.986], [3.961, 6.714, 2.925], [5.744, 8.178, 2.94], [5.762, 9.505, 0.981], [3.869, 5.402, 4.906], [3.849, 6.815, 6.899], [5.787, 8.186, 6.882], [5.784, 9.473, 4.912]]}}, "second_layer": {"material": "Si0.9375Sn0.0625", "cell": "one special quasirandom structure of 32 atoms", "unstrained_a_by_Vegards_law_A": 5.5, "mean_strain_in_plane_percent": -1.24, "strain_along_growth_axis_percent": 0.61, "mean_tensile_stress_in_plane_GPa": -2.6, "mean_bond_lengths_A": {"Si–Si": 2.348, "Si–Sn": 2.511}, "band_gap_eV": {"HSE06": 0.806, "HSE06 with spin–orbit coupling": 0.778}, "HSE06_valleys_above_conduction_edge_eV": {"Δ": [0.15, 0.16, 0.0], "X": [0.29, 0.25, 0.02], "L": [1.24, 1.25, 1.03, 1.02], "Γ": [2.06]}, "splitting_of_top_two_valence_bands_from_its_parents_under_this_strain_eV": 0.067, "small_cells_own_highest_level_above_the_valence_edge_eV": 0.018, "structure_before_relaxing": {"cell_A": [[7.682, 0.0, 0.0], [0.0, 10.864, 0.0], [0.0, 0.0, 7.836]], "symbols": ["Si", "Si", "Si", "Si", "Si", "Si", "Si", "Si", "Si", "Si", "Si", "Si", "Si", "Sn", "Si", "Si", "Si", "Si", "Si", "Si", "Si", "Si", "Si", "Si", "Si", "Si", "Si", "Si", "Si", "Si", "Si", "Sn"], "positions_A": [[0.0, 0.0, 0.98], [0.0, 1.358, 2.939], [1.92, 2.716, 2.939], [1.92, 4.074, 0.98], [0.0, 0.0, 4.898], [0.0, 1.358, 6.857], [1.92, 2.716, 6.857], [1.92, 4.074, 4.898], [0.0, 5.432, 0.98], [0.0, 6.79, 2.939], [1.92, 8.148, 2.939], [1.92, 9.506, 0.98], [0.0, 5.432, 4.898], [0.0, 6.79, 6.857], [1.92, 8.148, 6.857], [1.92, 9.506, 4.898], [3.841, 0.0, 0.98], [3.841, 1.358, 2.939], [5.762, 2.716, 2.939], [5.762, 4.074, 0.98], [3.841, 0.0, 4.898], [3.841, 1.358, 6.857], [5.762, 2.716, 6.857], [5.762, 4.074, 4.898], [3.841, 5.432, 0.98], [3.841, 6.79, 2.939], [5.762, 8.148, 2.939], [5.762, 9.506, 0.98], [3.841, 5.432, 4.898], [3.841, 6.79, 6.857], [5.762, 8.148, 6.857], [5.762, 9.506, 4.898]]}, "structure_after_relaxing": {"cell_A": [[7.682, 0.0, 0.0], [0.0, 10.864, 0.0], [0.0, 0.0, 7.826]], "symbols": ["Si", "Si", "Si", "Si", "Si", "Si", "Si", "Si", "Si", "Si", "Si", "Si", "Si", "Sn", "Si", "Si", "Si", "Si", "Si", "Si", "Si", "Si", "Si", "Si", "Si", "Si", "Si", "Si", "Si", "Si", "Si", "Sn"], "positions_A": [[0.004, 0.007, 0.979], [0.019, 1.378, 2.918], [1.941, 2.722, 2.917], [1.938, 4.035, 0.995], [0.114, 0.104, 4.892], [0.019, 1.379, 6.866], [1.92, 2.749, 6.864], [1.939, 4.044, 4.871], [0.016, 5.311, 1.092], [0.023, 6.752, 2.911], [1.927, 8.156, 2.93], [1.939, 9.529, 0.995], [-0.002, 5.343, 4.772], [0.021, 6.753, 6.862], [2.033, 8.261, 6.845], [1.943, 9.535, 4.87], [3.838, 0.034, 1.001], [3.825, 1.377, 2.92], [5.743, 2.696, 2.935], [5.739, 4.038, 0.996], [3.733, 0.133, 4.878], [3.824, 1.383, 6.868], [5.763, 2.723, 6.846], [5.741, 4.041, 4.871], [3.817, 5.412, 0.98], [3.822, 6.754, 2.915], [5.762, 8.05, 2.817], [5.742, 9.528, 1.006], [3.84, 5.441, 4.889], [3.812, 6.76, 6.868], [5.64, 8.155, 6.975], [5.748, 9.514, 4.872]]}}, "superlattice_before_relaxing": {"cell_A": [[7.682, 0.0, 0.0], [0.0, 10.864, 0.0], [0.0, 0.0, 31.368]], "symbols": ["Si", "Si", "Ge", "Ge", "Si", "Si", "Ge", "Si", "Si", "Ge", "Sn", "Si", "Ge", "Si", "Si", "Si", "Si", "Si", "Si", "Si", "Ge", "Si", "Si", "Si", "Si", "Si", "Si", "Si", "Ge", "Ge", "Si", "Si", "Si", "Si", "Ge", "Ge", "Si", "Si", "Ge", "Si", "Si", "Ge", "Sn", "Si", "Ge", "Si", "Si", "Si", "Si", "Si", "Si", "Si", "Ge", "Si", "Si", "Si", "Si", "Si", "Si", "Si", "Ge", "Ge", "Si", "Si", "Si", "Si", "Si", "Si", "Si", "Si", "Si", "Si", "Si", "Si", "Si", "Si", "Si", "Sn", "Si", "Si", "Si", "Si", "Si", "Si", "Si", "Si", "Si", "Si", "Si", "Si", "Si", "Si", "Si", "Si", "Si", "Sn", "Si", "Si", "Si", "Si", "Si", "Si", "Si", "Si", "Si", "Si", "Si", "Si", "Si", "Sn", "Si", "Si", "Si", "Si", "Si", "Si", "Si", "Si", "Si", "Si", "Si", "Si", "Si", "Si", "Si", "Si", "Si", "Sn"], "positions_A": [[7.652, 0.033, 0.966], [7.654, 1.319, 2.947], [1.912, 2.693, 2.962], [1.919, 4.102, 0.982], [7.649, 0.024, 4.928], [7.631, 1.348, 6.875], [1.92, 2.691, 6.861], [1.923, 4.054, 4.912], [7.634, 5.423, 0.941], [7.566, 6.705, 2.923], [1.94, 8.189, 2.934], [1.917, 9.621, 0.863], [7.66, 5.402, 4.959], [7.671, 6.811, 6.903], [1.892, 8.185, 6.888], [1.894, 9.586, 5.028], [3.868, 0.031, 0.961], [3.868, 1.341, 2.924], [5.769, 2.71, 2.936], [5.767, 4.033, 0.962], [3.872, 0.025, 4.934], [3.889, 1.366, 6.9], [5.761, 2.719, 6.882], [5.763, 3.989, 4.925], [3.894, 5.422, 0.986], [3.961, 6.714, 2.925], [5.744, 8.178, 2.94], [5.762, 9.505, 0.981], [3.869, 5.402, 4.906], [3.849, 6.815, 6.899], [5.787, 8.186, 6.882], [5.784, 9.473, 4.912], [7.652, 0.033, 8.824], [7.654, 1.319, 10.805], [1.912, 2.693, 10.82], [1.919, 4.102, 8.84], [7.649, 0.024, 12.786], [7.631, 1.348, 14.733], [1.92, 2.691, 14.719], [1.923, 4.054, 12.77], [7.634, 5.423, 8.799], [7.566, 6.705, 10.781], [1.94, 8.189, 10.792], [1.917, 9.621, 8.721], [7.66, 5.402, 12.817], [7.671, 6.811, 14.761], [1.892, 8.185, 14.746], [1.894, 9.586, 12.886], [3.868, 0.031, 8.819], [3.868, 1.341, 10.782], [5.769, 2.71, 10.794], [5.767, 4.033, 8.82], [3.872, 0.025, 12.792], [3.889, 1.366, 14.758], [5.761, 2.719, 14.74], [5.763, 3.989, 12.783], [3.894, 5.422, 8.844], [3.961, 6.714, 10.783], [5.744, 8.178, 10.798], [5.762, 9.505, 8.839], [3.869, 5.402, 12.764], [3.849, 6.815, 14.757], [5.787, 8.186, 14.74], [5.784, 9.473, 12.77], [0.004, 0.007, 16.695], [0.019, 1.378, 18.634], [1.941, 2.722, 18.633], [1.938, 4.035, 16.711], [0.114, 0.104, 20.608], [0.019, 1.379, 22.581], [1.92, 2.749, 22.58], [1.939, 4.044, 20.587], [0.016, 5.311, 16.808], [0.023, 6.752, 18.627], [1.927, 8.156, 18.645], [1.939, 9.529, 16.71], [7.68, 5.343, 20.488], [0.021, 6.753, 22.578], [2.033, 8.261, 22.561], [1.943, 9.535, 20.586], [3.838, 0.034, 16.717], [3.825, 1.377, 18.636], [5.743, 2.696, 18.651], [5.739, 4.038, 16.712], [3.733, 0.133, 20.594], [3.824, 1.383, 22.584], [5.763, 2.723, 22.562], [5.741, 4.041, 20.587], [3.817, 5.412, 16.696], [3.822, 6.754, 18.631], [5.762, 8.05, 18.533], [5.742, 9.528, 16.722], [3.84, 5.441, 20.605], [3.812, 6.76, 22.584], [5.64, 8.155, 22.691], [5.748, 9.514, 20.588], [0.004, 0.007, 24.521], [0.019, 1.378, 26.46], [1.941, 2.722, 26.459], [1.938, 4.035, 24.537], [0.114, 0.104, 28.434], [0.019, 1.379, 30.407], [1.92, 2.749, 30.406], [1.939, 4.044, 28.413], [0.016, 5.311, 24.634], [0.023, 6.752, 26.453], [1.927, 8.156, 26.471], [1.939, 9.529, 24.536], [7.68, 5.343, 28.314], [0.021, 6.753, 30.404], [2.033, 8.261, 30.387], [1.943, 9.535, 28.412], [3.838, 0.034, 24.543], [3.825, 1.377, 26.462], [5.743, 2.696, 26.477], [5.739, 4.038, 24.538], [3.733, 0.133, 28.42], [3.824, 1.383, 30.41], [5.763, 2.723, 30.388], [5.741, 4.041, 28.413], [3.817, 5.412, 24.522], [3.822, 6.754, 26.457], [5.762, 8.05, 26.359], [5.742, 9.528, 24.548], [3.84, 5.441, 28.431], [3.812, 6.76, 30.41], [5.64, 8.155, 30.517], [5.748, 9.514, 28.414]]}, "superlattice_after_relaxing": {"cell_A": [[7.682, 0.0, 0.0], [0.0, 10.864, 0.0], [0.0, 0.0, 31.368]], "symbols": ["Si", "Si", "Ge", "Ge", "Si", "Si", "Ge", "Si", "Si", "Ge", "Sn", "Si", "Ge", "Si", "Si", "Si", "Si", "Si", "Si", "Si", "Ge", "Si", "Si", "Si", "Si", "Si", "Si", "Si", "Ge", "Ge", "Si", "Si", "Si", "Si", "Ge", "Ge", "Si", "Si", "Ge", "Si", "Si", "Ge", "Sn", "Si", "Ge", "Si", "Si", "Si", "Si", "Si", "Si", "Si", "Ge", "Si", "Si", "Si", "Si", "Si", "Si", "Si", "Ge", "Ge", "Si", "Si", "Si", "Si", "Si", "Si", "Si", "Si", "Si", "Si", "Si", "Si", "Si", "Si", "Si", "Sn", "Si", "Si", "Si", "Si", "Si", "Si", "Si", "Si", "Si", "Si", "Si", "Si", "Si", "Si", "Si", "Si", "Si", "Sn", "Si", "Si", "Si", "Si", "Si", "Si", "Si", "Si", "Si", "Si", "Si", "Si", "Si", "Sn", "Si", "Si", "Si", "Si", "Si", "Si", "Si", "Si", "Si", "Si", "Si", "Si", "Si", "Si", "Si", "Si", "Si", "Sn"], "positions_A": [[7.656, 0.044, 0.935], [7.648, 1.296, 2.948], [1.919, 2.653, 3.001], [1.944, 4.041, 1.016], [7.646, 0.005, 4.937], [7.631, 1.334, 6.885], [1.921, 2.68, 6.876], [1.916, 4.048, 4.927], [7.635, 5.286, 1.094], [7.558, 6.7, 2.969], [1.936, 8.188, 2.894], [1.946, 9.659, 0.83], [7.657, 5.403, 5.004], [7.671, 6.794, 6.947], [1.888, 8.167, 6.906], [1.884, 9.553, 5.027], [3.863, 0.102, 0.966], [3.867, 1.318, 2.976], [5.754, 2.682, 2.957], [5.731, 3.976, 0.966], [3.868, -0.016, 4.965], [3.886, 1.348, 6.918], [5.758, 2.705, 6.895], [5.765, 3.982, 4.937], [3.879, 5.416, 0.968], [3.96, 6.71, 2.913], [5.737, 8.184, 2.977], [5.73, 9.547, 1.046], [3.866, 5.395, 4.901], [3.846, 6.797, 6.909], [5.787, 8.165, 6.916], [5.788, 9.449, 4.956], [7.653, 0.018, 8.838], [7.654, 1.304, 10.821], [1.914, 2.676, 10.841], [1.919, 4.084, 8.861], [7.646, 0.019, 12.807], [7.642, 1.32, 14.773], [1.92, 2.682, 14.757], [1.925, 4.032, 12.794], [7.634, 5.404, 8.83], [7.565, 6.689, 10.805], [1.941, 8.177, 10.841], [1.917, 9.6, 8.749], [7.655, 5.372, 12.83], [7.678, 6.799, 14.748], [1.891, 8.175, 14.797], [1.896, 9.589, 12.94], [3.865, 0.016, 8.84], [3.868, 1.326, 10.801], [5.768, 2.692, 10.816], [5.765, 4.016, 8.841], [3.878, 0.023, 12.816], [3.88, 1.338, 14.804], [5.763, 2.703, 14.806], [5.762, 3.95, 12.82], [3.892, 5.407, 8.859], [3.962, 6.696, 10.802], [5.743, 8.164, 10.805], [5.76, 9.493, 8.856], [3.874, 5.379, 12.784], [3.847, 6.808, 14.768], [5.792, 8.176, 14.716], [5.785, 9.464, 12.764], [0.001, -0.003, 16.726], [0.023, 1.398, 18.633], [1.931, 2.759, 18.598], [1.911, 4.092, 16.68], [0.117, 0.12, 20.6], [0.018, 1.392, 22.571], [1.92, 2.76, 22.565], [1.945, 4.049, 20.572], [0.012, 5.445, 16.657], [0.028, 6.76, 18.585], [1.925, 8.158, 18.673], [1.912, 9.493, 16.739], [7.681, 5.338, 20.441], [0.021, 6.771, 22.529], [2.038, 8.278, 22.545], [1.952, 9.559, 20.583], [3.843, -0.032, 16.709], [3.822, 1.397, 18.581], [5.755, 2.719, 18.63], [5.772, 4.091, 16.709], [3.732, 0.172, 20.561], [3.827, 1.4, 22.564], [5.766, 2.736, 22.549], [5.739, 4.046, 20.576], [3.83, 5.414, 16.714], [3.82, 6.757, 18.639], [5.763, 8.043, 18.496], [5.773, 9.491, 16.659], [3.843, 5.449, 20.606], [3.816, 6.776, 22.574], [5.64, 8.18, 22.657], [5.742, 9.539, 20.54], [0.004, 0.022, 24.507], [0.019, 1.392, 26.445], [1.94, 2.739, 26.439], [1.938, 4.054, 24.517], [0.119, 0.109, 28.413], [0.007, 1.408, 30.368], [1.92, 2.761, 30.37], [1.938, 4.067, 28.39], [0.015, 5.334, 24.6], [0.023, 6.772, 26.426], [1.927, 8.17, 26.427], [1.94, 9.547, 24.51], [7.685, 5.377, 28.301], [0.022, 6.763, 30.423], [2.039, 8.272, 30.329], [1.944, 9.535, 28.359], [3.84, 0.05, 24.52], [3.827, 1.394, 26.441], [5.746, 2.716, 26.456], [5.743, 4.055, 24.518], [3.731, 0.136, 28.392], [3.834, 1.414, 30.362], [5.762, 2.74, 30.324], [5.745, 4.08, 28.378], [3.82, 5.427, 24.509], [3.823, 6.774, 26.437], [5.762, 8.07, 26.353], [5.744, 9.542, 24.53], [3.839, 5.464, 28.41], [3.82, 6.768, 30.399], [5.639, 8.166, 30.552], [5.75, 9.521, 28.43]]}, "run_times": ["r²SCAN+rVV10 relaxation of a strained layer in VASP, 2 runs (32 atoms): 843 to 934 s each on 16 vCPUs (AMD EPYC, Intel Xeon).", "r²SCAN and HSE06 levels of a strained layer in VASP, 2 runs (32 atoms): 399 to 1,076 s each on 16 vCPUs (AMD EPYC, Intel Xeon).", "r²SCAN levels of a strained layer, without and with spin–orbit coupling, in VASP, 2 runs (32 atoms): 296 to 568 s each on 16 vCPUs (AMD EPYC, Intel Xeon).", "r²SCAN relaxation of the superlattice in VASP (128 atoms): 839 s on 60 vCPUs (AMD EPYC)."]}